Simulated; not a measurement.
{"formula": "Y4Au10Cd3", "space_group": "Cmce", "property": "Bader charges", "method": {"name": "r²SCAN, with Bader's analysis of the density", "program": "our DFT code", "known_error": "In our tests on over 100 crystals, our DFT code's and VASP's mean charges of an element differed by 0.01 e in the median, and by about 0.3 e at most, in perchlorates, where our DFT code's match a calculation with all the electrons."}, "notes": ["Sites are numbered by element in the order of the structure's list, and are given only where an element's atoms differ by 0.05 e or more.", "A Bader charge is not an oxidation state: in a salt it's usually smaller, and in an alloy it also counts how the atoms share the space.", "Our own script averages the atoms' charges, and gives any maximum of the density on a bond between two like atoms of a non-metal or metalloid to those atoms.", "Electrons between the atoms, as in an electride, count as an atom's unless the density has a maximum there.", "The values leave out spin–orbit coupling."], "structure": {"cell": {"a": 13.793, "b": 10.012, "c": 10.082}, "sites": [["Y", "8d", 0.3012, 0, 0], ["Y", "8f", 0, 0.1975, 0.2974], ["Au", "8f", 0, 0.0979, 0.5959], ["Au", "16g", 0.1406, 0.0219, 0.7911], ["Au", "16g", 0.1406, 0.2094, 0.0124], ["Cd", "4a", 0, 0, 0], ["Cd", "8e", 0.25, 0.2314, 0.25]], "relaxed_in": "r²SCAN", "starting_structure": "a calculated one from the Materials Cloud three-dimensional crystals database, as copied in the data set Massive Atomic Diversity"}, "values": {"mean_charges_e": {"Y": 1.85, "Au": -0.86, "Cd": 0.42}, "charges_of_unlike_sites_e": {"Cd1": 0.5, "Cd2": 0.38}, "mean_basin_volumes_Å3": {"Y": 14.8, "Au": 23.6, "Cd": 17.6}}, "ground_state": {"method": "r²SCAN", "program": "our DFT code", "energy_above_hull_meV_per_atom": 0, "magnetic_order": "none"}, "run_times": {"this_property": ["Our DFT code, r²SCAN single point with Bader charges (34 atoms, 128 k-points): 74 s on 16 vCPUs (Intel Xeon)."]}}